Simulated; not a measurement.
{"material": "amorphous Sn₅₄Ge₃₀Ga₁₆ oxide", "family": "amorphous oxide semiconductors", "design": {"base": "Sn", "second": "Ge", "second_percent": 30, "third": "Ga", "third_percent": 16, "fourth": null, "fourth_percent": 0}, "nominal_atomic_percent": {"Ga": 5.48, "Ge": 10.27, "O": 65.75, "Sn": 18.49}, "method": "The learned potential PET-MAD-S 1.6 cooled 6 melts of about 100 atoms (starting temperature 3300 to 4100 K) at 72 to 90 K/ps, with its pressure corrected to DFT's, to 45% of their starting temperature, and then to 300 K in a few ps. r²SCAN+rVV10 then relaxed each glass's atoms and volume at 0 K. Springs kept the hot anions from pairing. So fast a quench leaves more disorder than a real glass has, and the composition may really crystallise or unmix. VASP then calculated the cells in r²SCAN+rVV10 at one k-point, without spin. A cell counts as relaxed if no force is over 0.15 eV/Å. A learned potential proposes how the ions follow a strain or a field, and directions in which it slides are pinned. That can leave one cell's modulus a fifth too high. The moduli are Voigt's averages, an upper bound. Neighbours are counted within 1.32 times the cation's usual distance to its three nearest anions, and their means are over the cations. The mean bond length averages each kind of bond's median. The formation energy is from the elements' crystals and molecules, whose runs had their own cutoff and k-meshes, with no correction. The electrons' responses are plain r²SCAN's. The spectrum is of independent electrons on a finer mesh, with the empty bands raised by HSE06's shift. Tauc's line is fitted where α is 30,000 to 200,000 per cm, and no gap is given where it ends well below the cells' lowest transitions. The index is at 633 nm, from ε∞ in a finite field, with that spectrum's dispersion.", "check_against_measurements": {"summary": "Against measurements on dense films and bulk glasses of oxides and oxynitrides, this method's mean error, and its root-mean-square error in a change, were: density 1% low and 5% (45 cases); Young's modulus 18% low and 21% (29 cases); index 1% high and 3% (34 cases); dielectric constant κ 3% low and 37% (76 cases); Tauc gap 13% low and 23% (31 cases, and 1 with no value). Over amorphous materials of all sorts, they were 1% high and 2% for 50 bond lengths, and 1% high and 13% for 53 coordination numbers. No formation energy or thermal conductivity was compared.", "properties": {"density": {"bar": "met", "least_change_taken_as_resolved": "12%"}, "Young's modulus": {"bar": "missed, with an error in a change of 21% (23% among films), against a bar of 11% and 64% for predicting no change", "least_change_taken_as_resolved": "26%"}, "refractive index": {"bar": "missed, with an error in a change of 4.1% among films, against a bar of 3.5% and 19% for predicting no change", "least_change_taken_as_resolved": "7%"}, "dielectric constant κ": {"bar": "missed, with an error in a change of 37% (45% among films), against a bar of 15% and 90% for predicting no change", "least_change_taken_as_resolved": "57%"}, "mean bond length": {"bar": "missed, with an error in a change of 2.7% among films, against a bar of 2% and 22% for predicting no change", "least_change_taken_as_resolved": "4%"}, "mean coordination number": {"bar": "missed, with an error in a change of 13% (15% among films), against a bar of 10% and 69% for predicting no change", "least_change_taken_as_resolved": "17%"}}}, "density_g_per_cm3": {"mean": 5.771, "standard_error": 0.094, "cells": 6}, "youngs_modulus_gpa": {"mean": 95.198, "standard_error": 7.411, "cells": 4}, "refractive_index": {"mean": 1.972, "standard_error": 0.016, "cells": 4}, "static_dielectric_constant": {"mean": 12.979, "standard_error": 0.346, "cells": 4}, "mean_coordination": {"mean": 5.233, "standard_error": 0.064, "cells": 6}, "mean_bond_length_angstrom": {"mean": 1.974, "standard_error": 0.001, "cells": 6}, "formation_energy_ev_per_atom": {"mean": -1.75, "standard_error": 0.012, "cells": 6}, "reuss_lower_bound_on_youngs_modulus_gpa": 78.212, "neighbours": {"Ga": {"O": {"number": 4.765, "median_distance_angstrom": 1.913}}, "Ge": {"O": {"number": 4.443, "median_distance_angstrom": 1.784}}, "O": {"Ga": {"number": 0.41, "median_distance_angstrom": 1.913}, "Ge": {"number": 0.686, "median_distance_angstrom": 1.784}, "Sn": {"number": 1.633, "median_distance_angstrom": 2.069}}, "Sn": {"O": {"number": 5.811, "median_distance_angstrom": 2.069}}}, "notes_on_the_results": {"remarks": ["Cell 2 gave no elastic constants. They came out unstable, which this method's noise can cause.", "Cell 5 gave no elastic constants.", "HSE06's highest filled and lowest empty levels at Γ, which may be a defect's, lie 2.62, 2.50, 2.77, 2.89 eV apart in the cells. It puts the six levels on each side of the gap 1.17 eV further apart, on average, than r²SCAN does.", "No Tauc gap is given, since the fitted line ends below the cells' lowest transitions.", "The cells' own indices are 1.955, 2.014, 1.942, 1.976, and those cells' mean density is 5.739 g/cm³."]}, "run_times": ["melt and quench on the learned potential PET-MAD-S 1.6 (with VASP's single points, to correct its pressure), 6 runs (99 to 102 atoms): 3,199 to 4,504 s each on 16 vCPUs (AMD EPYC, Intel Xeon).", "r²SCAN+rVV10 relaxation in VASP, 6 runs (99 to 102 atoms): 562 to 4,327 s each on 16 vCPUs (AMD EPYC, Intel Xeon).", "r²SCAN response to a field in VASP, 4 runs (99 to 102 atoms): 1,614 to 3,247 s each on 16 vCPUs (AMD EPYC).", "r²SCAN+rVV10 force constants in VASP, 4 runs (99 to 102 atoms): 1,194 to 3,440 s each on 16 vCPUs (AMD EPYC).", "r²SCAN+rVV10 elastic constants in VASP, 5 runs (99 to 102 atoms): 2,312 to 3,900 s each on 16 vCPUs (AMD EPYC).", "HSE06 levels in VASP, 4 runs (99 to 102 atoms): 378 to 549 s each on 16 vCPUs (AMD EPYC).", "r²SCAN optical spectrum in VASP, 4 runs (99 to 102 atoms): 2,047 to 3,825 s each on 16 vCPUs (AMD EPYC).", "r²SCAN+rVV10 elastic constants in VASP, with no result: 4,092 s on 16 vCPUs (AMD EPYC).", "r²SCAN response to a field in VASP (again, by damped steps, as the Born charges had missed their sum rule) (100 atoms): 6,148 s on 16 vCPUs (AMD EPYC)."]}